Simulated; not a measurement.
{"formula": "PbS", "space_group": "Pnma", "property": "Seebeck coefficient against doping and temperature", "of": {"carriers": "electrons"}, "method": {"name": "Boltzmann equation at a constant relaxation time, on HSE06's bands with spin–orbit coupling, as our own script fitted them to its levels and r²SCAN's", "program": "The DFT code and BoltzTraP2 26.3.1", "known_error": "In our only tests with gaps over 1 eV in r²SCAN, on three oxides and TiCoSb, whose gaps reach 2.2 eV, it fell short of all 14 measured coefficients, typically by a third. Our checks add no k-points between the lines that a note describes, so a value can occasionally be off by several times what they show, above all where many bands cross near an edge, as in a supercell."}, "notes": ["Each mass is that of one parabolic band with as many electrons and the same conductivity or Seebeck coefficient.", "The values without an axis are for grains of all orientations side by side.", "While one sign of carrier conducts, the coefficient depends on how the relaxation time changes with energy, and not on its length. The second set of values has scattering in proportion to the density of states, which in doped crystals missed measurements by more, nearly always falling short, and sometimes had the wrong sign.", "Doping only moves the Fermi level in the static crystal's bands, which is crude at 10²¹ per cm³. Phonon drag and polarons are left out, and whether the crystal can be so doped or so heated isn't calculated.", "The remaining notes are on the crystal's structure and ground state.", "Without spin–orbit coupling, the gap in r²SCAN+rVV10 of a compound of Pb, Bi or Po can be far wider than the real one, as it is in PbTe and Bi₂Te₃.", "With spin–orbit coupling a gap in r²SCAN+rVV10 is usually too narrow, so it needn't be nearer the real one than the gap without."], "caution": "The crystal's structure or ground state is in some doubt; see the notes after the results.", "structure": {"cell": {"a": 11.773, "b": 4.202, "c": 4.236}, "sites": [["Pb", "4c", 0.1254, 0.25, 0.137], ["S", "4c", 0.3566, 0.25, 0.0793]], "relaxed_in": "r²SCAN+rVV10", "starting_structure": "a calculated one from the Materials Project"}, "values": {"net_doping_per_cm3": [1e+18, 1e+19, 1e+20, 1e+21], "seebeck_coefficient_microvolt_per_K": {"300 K": [-436, -249, -105, -56], "600 K": [-560, -364, -190, -95], "900 K": [-641, -445, -260, -124]}, "seebeck_coefficient_with_scattering_by_density_of_states_microvolt_per_K": {"300 K": [-349, -164, -57, -9], "600 K": [-464, -270, -107, -33], "900 K": [-535, -339, -159, -59]}, "seebeck_coefficient_by_axis_microvolt_per_K": {"a": {"300 K": [-452, -266, -120, -74], "600 K": [-597, -401, -228, -117], "900 K": [-688, -491, -303, -143]}, "b": {"300 K": [-432, -246, -101, -30], "600 K": [-545, -349, -169, -62], "900 K": [-610, -414, -226, -95]}, "c": {"300 K": [-426, -239, -93, -34], "600 K": [-537, -341, -164, -65], "900 K": [-605, -409, -223, -98]}}, "conductivity_over_relaxation_time_1e18_per_ohm_m_s": {"300 K": [0.09, 0.88, 7.9, 58], "600 K": [0.078, 0.77, 7.2, 58], "900 K": [0.069, 0.69, 6.6, 56]}, "conductivity_over_relaxation_time_by_axis_1e18_per_ohm_m_s": {"a": {"300 K": [0.075, 0.75, 7.7, 100], "600 K": [0.079, 0.79, 8.1, 100], "900 K": [0.086, 0.86, 8.8, 100]}, "b": {"300 K": [0.1, 1.0, 8.8, 42], "600 K": [0.084, 0.83, 7.5, 40], "900 K": [0.067, 0.67, 6.1, 38]}, "c": {"300 K": [0.092, 0.89, 7.1, 33], "600 K": [0.07, 0.69, 6.0, 31], "900 K": [0.054, 0.54, 4.9, 30]}}, "undoped_seebeck_coefficient_microvolt_per_K": {"600 K": -59, "900 K": -96}, "undoped_seebeck_coefficient_with_scattering_by_density_of_states_microvolt_per_K": {"600 K": -208, "900 K": -205}, "undoped_seebeck_coefficient_by_axis_microvolt_per_K": {"a": {"600 K": -827, "900 K": -686}, "b": {"600 K": 142, "900 K": 105}, "c": {"600 K": 178, "900 K": 151}}, "undoped_conductivity_over_relaxation_time_1e18_per_ohm_m_s": {"600 K": 2e-05, "900 K": 0.003}, "undoped_conductivity_over_relaxation_time_by_axis_1e18_per_ohm_m_s": {"a": {"600 K": 1.4e-05, "900 K": 0.0025}, "b": {"600 K": 2.6e-05, "900 K": 0.0035}, "c": {"600 K": 2.2e-05, "900 K": 0.003}}, "undoped_carriers_of_each_sign_per_cm3": {"600 K": 140000000000000.0, "900 K": 2.4e+16}, "fermi_level_above_the_conduction_band_bottom_eV": {"300 K": [-0.06, 0.01, 0.11, 0.33], "600 K": [-0.19, -0.07, 0.07, 0.32], "900 K": [-0.35, -0.17, 0.02, 0.3]}, "conductivity_mass_in_electron_masses": {"300 K": [0.31, 0.32, 0.36, 0.49], "600 K": [0.36, 0.37, 0.39, 0.49], "900 K": [0.41, 0.41, 0.43, 0.5]}, "seebeck_mass_in_electron_masses": {"300 K": [0.64, 0.67, 0.82, 1.9], "600 K": [0.84, 0.85, 0.95, 1.7], "900 K": [1.1, 1.1, 1.1, 1.6]}, "highest_power_factor_over_relaxation_time_1e10_W_per_m_K2_s": {"300 K": 18, "600 K": 52, "900 K": 87}, "doping_at_that_power_factor_per_cm3": {"300 K": 1e+21, "600 K": 1e+21, "900 K": 1e+21}, "seebeck_coefficient_at_that_power_factor_microvolt_per_K": {"300 K": -56, "600 K": -95, "900 K": -124}, "with_a_coefficient_of_at_least_100_microvolt_per_K": {"highest_power_factor_over_relaxation_time_1e10_W_per_m_K2_s": {"300 K": 8.8, "600 K": 49}, "doping_at_that_power_factor_per_cm3": {"300 K": 8e+19, "600 K": 8e+20}, "seebeck_coefficient_at_that_power_factor_microvolt_per_K": {"300 K": -119, "600 K": -101}}, "gap_of_these_bands_eV": 1.31}, "ground_state": {"method": "r²SCAN+rVV10", "program": "dft", "energy_above_hull_meV_per_atom": 14, "magnetic_order": "none"}, "notes_on_the_results": {"notes": ["The bands are r²SCAN's, corrected by a fit to HSE06's own levels at 56 k-points. Near the edges the fit misses a point that is left out of it by about 2 meV, on average.", "The bands have a gap of 1.31 eV, against a gap of 1.06 eV in r²SCAN with spin–orbit coupling.", "Within 0.3 eV of their bottom, the conduction bands have minima at a point near k = (0, 0, 0.4) (2 valleys), at a point near k = (0, 0.38, 0) (2 valleys, 0.05 eV higher) and at a point near k = (0, 0.5, 0.1) (2 valleys, 0.19 eV higher). Here k is in the reciprocal axes of the conventional cell. Valleys with a barrier of under 15 meV between them count as one. Where two bands cross, the interpolation can make the crossing look like a valley.", "The sums count the calculated bands' states within 1.2 eV of the band edges, with BoltzTraP2's limit on the Fermi function's argument (fd._FD_XMAX) set to 60. For the second set, our script finds the mean squared velocity at each energy in bins of 0.005 meV, on up to eight randomly shifted k-meshes.", "BoltzTraP2 interpolated the bands from 2,082 k-points that symmetry leaves distinct, and misses further points near the edges by about 1 meV. The crystal's lattice planes lie up to 11.8 Å apart, so each k-point near a band edge was put on a line of 16 across the zone, at right angles to those planes. As a check, the sums were repeated with lines of half as many, and with a Fourier series that is smoother from one line to the next, each time with other random shifts. That changes the given tables of Seebeck coefficients and conductivities by 2% or less, with a coefficient's size taken as at least 86 μV/K and at most 500.", "The undoped values hang on the gap, and the coefficient above all on the assumption that electrons and holes have the same relaxation time. At 600 and 900 K they hold only for a perfect crystal, since a real one's defects can outnumber so few carriers. At 300 K so few carriers cross the gap that they aren't given.", "The highest power factor is sought among the dopings of 10¹⁷ to 10²¹ per cm³ that give the coefficient the carriers' own sign, and leave the Fermi level within 0.5 eV of the gap. At 300, 600 and 900 K it is still rising at one of those limits. At 300 and 600 K its coefficient is under 100 μV/K in size, so the carriers' own conduction of heat would leave a poor thermoelectric.", "The remaining notes are on the crystal's structure and ground state.", "Started from a learned potential's guess instead, DFT relaxes the crystal into another form, with space group Fm-3m and 26.22 Å³ per atom, which is 14 meV per atom lower.", "The crystal lies 14 meV per atom above another structure of this formula, a measured one (COD 9013402) in space group Fm-3m."]}, "run_times": {"this_property": ["r²SCAN single point, 2 runs (8 atoms): 7 s (50 k-points) and 10 s (196 k-points) on 4 vCPUs (AMD EPYC).", "r²SCAN single point with band energies, 2 runs (8 atoms, 50 k-points): 8 s (bands at 20 k-points) and 15 s (bands at 91 k-points) on 4 vCPUs (AMD EPYC).", "r²SCAN+SOC single point with band energies, 17 runs (8 atoms, 50 k-points): from 9 s (bands at 14 k-points) to 68 s (bands at 151 k-points) on 16 vCPUs, summing to 8.8 min.", "r²SCAN+SOC single point with band energies (8 atoms, 50 k-points, bands at 8 k-points): 17 s on 4 vCPUs (AMD EPYC).", "Gaussian-process model of a hybrid's correction to the bands, 3 runs: 2 s each on 4 vCPUs (AMD EPYC), summing to 6 s.", "HSE06+SOC single point with band energies, 2 runs (8 atoms, 18 k-points, light settings): 84 s (bands at 20 k-points) and 92 s (bands at 28 k-points) on 16 vCPUs (AMD EPYC).", "BoltzTraP2, band interpolation and Boltzmann transport, 3 runs (8 atoms, 8 bands): from 19 s (1,083 irreducible k-points) to 37 s (2,082 irreducible k-points) on 4 vCPUs (AMD EPYC), summing to 90 s.", "BoltzTraP2, band interpolation and search for valleys (8 atoms, 8 bands, 433 irreducible k-points): 3 s on 4 vCPUs (AMD EPYC).", "Together these used 3.3 vCPU-hours."]}}